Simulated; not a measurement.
{"material": "amorphous SiO₂/largely crystalline HfO₂ with an oxide layer of 50% Lu and 50% Sr", "family": "dipole layers between amorphous silica and largely crystalline hafnia", "design": {"dopant": "Sr", "codopant": "Lu", "share": 50}, "added_cations_1e14_per_cm2": {"Lu": 3.63, "Sr": 3.63}, "method": "Learned potentials made this structure. NEP89 quenched the two films, and PET-MAD relaxed them, and then, with every mass set to 25 u, melted the middle of the stack at 5000 K, held it at 3200 K for 4.5 ps, cooled it to 1400 K in 9 ps and then to 100 K, and relaxed it. r²SCAN at 500 eV (PAW, Γ point, dipole correction) then relaxed it for up to 12 steps, towards 0.12 eV/Å. Atoms tagged 0 stayed where the potentials put them, and those tagged 2 moved as one body. The undoped stacks' and crystalline oxides' values were calculated beforehand in the DFT code, with the same PAW files. A threshold shift is the vacuum step of a blank, which is the same stack with a layer of HfO₂, less this stack's.", "check_against_measurements": "This method missed its check: for six elements, differences between mean shifts were 0.32 V off, where 0.25 was allowed and predicting no change gives 0.44. That supports a large change's direction, and not its size. The other quantities are unchecked. No measured shift was compared for Lu. Measured with Sr alone, in other stacks: the most negative of five caps of unknown dose (Kirsch et al., Applied Physics Letters, 2008), whose shifts were 0.25 to 0.6 V in size (Sivasubramani et al., VLSI Symposium 2007).", "limits": "There is no silicon channel, gate metal or fixed charge, and the layer was put at the interface by hand. The potentials have no explicit long-range electrostatics. PET-MAD's energies favour large dipoles more than r²SCAN's do, so it probably exaggerates differences between layers. The slab's free faces can set its gap. The melt's height is fixed by an assumed volume for each oxide, which the added thickness mostly repeats.", "note": "This is one small glass. Its step scatters from glass to glass by 0.6 to 1.2 V, depending on the layer, so only the mean of many is a prediction. A state's shares are as the DFT code divides it among the atoms, and another division would give other shares.", "zero_of_the_shifts": "The blank only adds HfO₂ to HfO₂, which should shift nothing, yet its vacuum step lies 0.26 ± 0.05 V from that of the stack with no layer, for an unknown cause. So the zero of these shifts is unsure by about that much, and those from the blank were mostly more negative than the measured ones.", "threshold_shift_of_all_cells_V": {"mean": -0.801, "standard_error": 0.08, "cells": 128, "mean_from_the_stack_with_no_layer": -0.537}, "r2SCAN": {"vacuum_step_hafnia_less_silica_eV": -1.229, "slab_gap_eV": 3.734, "highest_filled_state_shares": {"Si": 0.04, "O": 0.94, "Hf": 0.0, "Sr": 0.01, "Lu": 0.0}, "lowest_empty_state_shares": {"Si": 0.0, "O": 0.4, "Hf": 0.6, "Sr": 0.0, "Lu": 0.0}, "threshold_shift_V": -0.746, "largest_force_left_eV_per_angstrom": 0.41, "dopants": {"Lu": {"effective_coordination_number": 5.2, "oxygen_bond_angstrom": 2.213, "share_of_its_oxygens_on_Si": 0.39, "share_of_its_oxygens_on_Hf": 0.67}, "Sr": {"effective_coordination_number": 4.8, "oxygen_bond_angstrom": 2.467, "share_of_its_oxygens_on_Si": 0.58, "share_of_its_oxygens_on_Hf": 0.47}}, "Si_O_Si_bridges": 40, "oxygens_on_one_Si": 16, "O_O_bonds": 0}, "structure_from_the_learned_potentials": {"cell_angstrom": [10.5, 10.5, 29.0], "elements": "Si Si O O O Si O Si Si O O Si O O Si O O O O O O Si O O Si Si Si Si O O O Si O O O O Si O Si O O O O O Si O O O Si O O Si O Si O O Si O O O Si O Si O O O O O Si O Si O O O O Hf O Hf O Hf O O Hf O Hf Hf O O Hf O O O Hf O Hf O Hf O O O Hf O Hf O Hf Hf O Hf O O O O O O O O O O O O Hf O O O O Hf Hf O O Hf O O O Hf Hf Hf O Hf O O Hf O O O Sr O Lu O O O Lu Lu Sr Sr Lu O Sr O O O O O", "tags": "011011000100011110110110101111011001110111111100100100111010000011000100212111112222122221121212211111221112212111212121221212121222212221112211111111111111111111", "positions_angstrom": [[5.265, 9.789, 6.249], [7.463, 5.775, 9.266], [10.102, 2.207, 13.088], [4.364, 3.748, 6.654], [0.505, 6.503, 10.405], [1.966, 4.716, 14.746], [2.082, 4.79, 7.304], [4.171, 7.804, 8.262], [0.012, 1.104, 6.976], [4.913, 0.564, 11.734], [4.382, 6.175, 7.982], [0.307, 8.926, 5.984], [2.952, 1.602, 7.459], [5.737, 4.648, 13.045], [10.278, 7.832, 11.054], [0.597, 7.59, 18.646], [7.363, 7.785, 14.113], [5.263, 8.869, 7.626], [8.093, 2.207, 9.153], [0.868, 9.001, 11.488], [6.665, 4.502, 8.774], [4.901, 6.838, 10.9], [1.744, 2.92, 9.193], [0.81, 10.486, 6.088], [1.547, 9.587, 12.895], [8.231, 9.89, 6.221], [10.01, 3.781, 12.975], [7.542, 6.129, 16.828], [3.221, 4.44, 13.736], [2.476, 0.453, 12.619], [0.596, 0.721, 8.474], [2.765, 7.744, 15.077], [2.017, 3.624, 15.979], [3.448, 6.298, 5.613], [4.139, 8.991, 5.323], [9.356, 7.384, 12.279], [3.46, 1.234, 11.54], [6.314, 2.749, 10.964], [2.056, 1.378, 8.792], [2.522, 8.438, 13.57], [9.377, 8.41, 9.789], [0.54, 4.547, 13.996], [6.411, 6.622, 10.197], [1.994, 6.292, 15.17], [10.178, 5.11, 10.252], [3.651, 2.831, 11.882], [1.498, 8.148, 5.193], [10.365, 4.466, 8.781], [6.305, 1.461, 12.017], [6.758, 9.815, 5.562], [2.825, 8.132, 7.404], [6.693, 2.898, 9.357], [8.307, 6.558, 8.074], [2.994, 7.885, 5.796], [4.101, 7.839, 9.875], [2.807, 0.801, 10.092], [4.253, 4.32, 12.445], [8.932, 0.849, 6.613], [0.019, 4.085, 11.428], [9.318, 9.075, 5.295], [3.603, 5.219, 6.874], [0.397, 2.699, 6.865], [4.455, 2.186, 7.26], [5.073, 0.924, 6.423], [4.085, 5.443, 11.231], [8.573, 5.422, 10.415], [5.297, 2.321, 8.659], [10.45, 8.149, 7.403], [1.056, 3.74, 7.974], [5.388, 7.512, 12.256], [9.045, 8.014, 8.232], [8.076, 9.159, 7.654], [2.019, 5.767, 23.747], [8.334, 2.344, 15.433], [9.015, 5.767, 23.744], [9.195, 8.81, 18.125], [1.981, 4.999, 20.056], [3.88, 5.851, 19.696], [5.557, 7.208, 20.084], [7.257, 0.716, 19.696], [9.008, 2.958, 23.803], [2.014, 0.516, 23.753], [0.266, 1.808, 23.381], [0.27, 0.555, 21.798], [7.0, 3.558, 14.56], [9.021, 9.646, 22.284], [9.02, 0.518, 23.755], [0.265, 3.281, 21.995], [3.767, 7.057, 23.379], [3.886, 9.959, 18.122], [5.567, 4.628, 20.05], [5.516, 8.207, 23.806], [7.177, 6.015, 19.714], [5.512, 0.516, 23.74], [2.068, 8.884, 18.144], [7.275, 0.55, 21.797], [2.018, 4.394, 22.276], [9.059, 1.958, 19.996], [3.578, 2.082, 17.838], [7.446, 2.004, 18.067], [3.72, 0.883, 19.601], [5.507, 9.875, 20.177], [9.012, 4.392, 22.278], [7.253, 5.803, 21.797], [0.059, 5.982, 19.664], [2.015, 3.46, 18.118], [0.174, 2.176, 17.928], [5.51, 4.396, 22.28], [2.019, 2.959, 23.804], [1.987, 2.091, 19.783], [2.017, 8.209, 23.805], [7.129, 9.718, 18.211], [2.042, 9.958, 20.079], [5.496, 1.843, 19.73], [7.271, 8.527, 21.994], [6.43, 6.948, 17.748], [5.512, 5.765, 23.758], [9.065, 9.918, 20.003], [3.755, 0.548, 21.792], [5.731, 3.001, 16.042], [5.518, 9.638, 22.276], [5.509, 2.957, 23.804], [3.492, 7.483, 18.621], [3.768, 8.523, 21.986], [8.775, 7.193, 19.58], [3.762, 1.807, 23.373], [9.062, 3.29, 18.494], [3.764, 3.271, 21.979], [6.044, 2.08, 13.508], [7.266, 7.056, 23.381], [0.27, 8.527, 21.984], [0.271, 5.804, 21.792], [7.259, 3.277, 21.985], [0.308, 0.847, 19.658], [0.27, 7.06, 23.375], [2.018, 9.645, 22.278], [3.771, 5.8, 21.795], [5.36, 8.582, 18.596], [1.974, 8.668, 16.166], [7.206, 5.419, 15.459], [7.262, 1.81, 23.375], [9.022, 8.207, 23.807], [0.378, 10.07, 18.085], [7.619, 4.83, 17.955], [4.06, 1.683, 15.11], [8.936, 4.639, 20.149], [5.438, 3.298, 18.095], [5.619, 10.389, 15.353], [4.327, 7.661, 15.314], [3.701, 4.654, 18.122], [5.578, 8.737, 14.035], [7.401, 6.339, 12.634], [9.436, 1.142, 10.848], [10.476, 1.32, 15.321], [7.296, 0.66, 16.277], [7.536, 0.487, 11.949], [9.645, 8.036, 14.701], [0.398, 9.953, 13.908], [0.167, 4.662, 18.182], [8.527, 4.44, 13.236], [8.972, 9.85, 16.354], [8.84, 7.099, 16.87]]}, "structure_after_r2SCAN": {"cell_angstrom": [10.5, 10.5, 29.0], "elements": "Si Si O O O Si O Si Si O O Si O O Si O O O O O O Si O O Si Si Si Si O O O Si O O O O Si O Si O O O O O Si O O O Si O O Si O Si O O Si O O O Si O Si O O O O O Si O Si O O O O Hf O Hf O Hf O O Hf O Hf Hf O O Hf O O O Hf O Hf O Hf O O O Hf O Hf O Hf Hf O Hf O O O O O O O O O O O O Hf O O O O Hf Hf O O Hf O O O Hf Hf Hf O Hf O O Hf O O O Sr O Lu O O O Lu Lu Sr Sr Lu O Sr O O O O O", "tags": "011011000100011110110110101111011001110111111100100100111010000011000100212111112222122221121212211111221112212111212121221212121222212221112211111111111111111111", "positions_angstrom": [[5.265, 9.789, 6.249], [7.414, 5.807, 9.257], [9.762, 2.432, 13.16], [4.364, 3.748, 6.654], [0.454, 6.487, 10.51], [1.631, 4.866, 14.432], [2.082, 4.79, 7.304], [4.171, 7.804, 8.262], [0.012, 1.104, 6.976], [5.005, 0.567, 11.811], [4.382, 6.175, 7.982], [0.307, 8.926, 5.984], [2.952, 1.602, 7.459], [5.381, 4.501, 12.875], [10.204, 7.851, 11.052], [-0.08, 7.924, 18.287], [6.964, 8.376, 13.853], [5.263, 8.869, 7.626], [8.123, 2.249, 9.048], [0.823, 9.003, 11.448], [6.665, 4.502, 8.774], [4.756, 6.77, 10.818], [1.732, 2.907, 9.21], [0.81, 10.486, 6.088], [1.505, 9.689, 12.781], [8.231, 9.89, 6.221], [9.704, 3.985, 12.871], [7.049, 6.506, 16.298], [2.783, 4.394, 13.362], [2.527, 0.459, 12.481], [0.596, 0.721, 8.474], [2.469, 7.902, 15.027], [1.531, 3.731, 15.594], [3.448, 6.298, 5.613], [4.139, 8.991, 5.323], [9.205, 7.516, 12.252], [3.551, 1.169, 11.424], [6.397, 2.676, 10.935], [2.056, 1.378, 8.792], [2.499, 8.562, 13.477], [9.361, 8.406, 9.769], [0.178, 4.999, 13.721], [6.311, 6.62, 10.194], [2.017, 6.348, 14.961], [10.108, 5.129, 10.221], [3.603, 2.765, 11.66], [1.498, 8.148, 5.193], [10.365, 4.466, 8.781], [6.509, 1.367, 11.94], [6.758, 9.815, 5.562], [2.825, 8.132, 7.404], [6.717, 2.894, 9.314], [8.307, 6.558, 8.074], [2.994, 7.885, 5.796], [4.031, 7.875, 9.857], [2.906, 0.72, 9.99], [3.945, 4.29, 12.202], [8.932, 0.849, 6.613], [-0.172, 3.998, 11.328], [9.318, 9.075, 5.295], [3.603, 5.219, 6.874], [0.397, 2.699, 6.865], [4.455, 2.186, 7.26], [5.073, 0.924, 6.423], [3.883, 5.386, 10.974], [8.535, 5.51, 10.379], [5.297, 2.321, 8.659], [10.45, 8.149, 7.403], [1.056, 3.74, 7.974], [5.072, 7.379, 12.253], [9.045, 8.014, 8.232], [8.076, 9.159, 7.654], [1.364, 6.076, 23.218], [8.118, 3.077, 15.661], [8.36, 6.076, 23.214], [8.552, 9.141, 17.705], [1.339, 5.248, 19.522], [3.268, 6.157, 19.183], [4.929, 7.502, 19.444], [6.589, 0.994, 19.168], [8.353, 3.267, 23.274], [1.359, 0.826, 23.224], [-0.389, 2.118, 22.852], [-0.385, 0.864, 21.268], [6.707, 3.832, 14.296], [8.367, 9.955, 21.754], [8.365, 0.828, 23.226], [-0.39, 3.591, 21.466], [3.112, 7.366, 22.85], [3.181, 10.265, 17.569], [4.95, 4.924, 19.531], [4.862, 8.516, 23.277], [6.56, 6.297, 19.163], [4.858, 0.826, 23.21], [1.399, 9.17, 17.784], [6.62, 0.859, 21.268], [1.363, 4.704, 21.747], [8.416, 2.231, 19.308], [3.012, 2.392, 17.413], [6.682, 2.25, 17.579], [3.129, 1.144, 19.115], [4.807, 10.147, 19.596], [8.357, 4.702, 21.748], [6.598, 6.112, 21.268], [-0.629, 6.23, 19.142], [1.407, 3.781, 17.765], [-0.282, 2.487, 17.49], [4.855, 4.706, 21.751], [1.364, 3.268, 23.275], [1.403, 2.388, 19.364], [1.362, 8.518, 23.276], [6.494, 9.999, 17.687], [1.401, 10.255, 19.606], [4.858, 2.153, 19.326], [6.616, 8.837, 21.465], [5.924, 7.287, 17.189], [4.857, 6.074, 23.229], [8.42, 10.211, 19.527], [3.1, 0.857, 21.263], [5.262, 3.214, 15.554], [4.863, 9.948, 21.747], [4.855, 3.266, 23.275], [2.807, 7.782, 18.176], [3.113, 8.833, 21.457], [8.117, 7.503, 19.09], [3.107, 2.117, 22.844], [8.447, 3.53, 17.688], [3.109, 3.58, 21.45], [6.608, 1.93, 13.486], [6.611, 7.366, 22.852], [-0.385, 8.837, 21.455], [-0.384, 6.114, 21.263], [6.605, 3.586, 21.456], [-0.32, 1.198, 19.17], [-0.385, 7.37, 22.846], [1.364, 9.954, 21.749], [3.116, 6.11, 21.266], [4.691, 8.851, 17.904], [1.31, 8.703, 15.823], [6.764, 5.883, 14.846], [6.608, 2.12, 22.846], [8.367, 8.516, 23.278], [-0.247, 10.401, 17.589], [7.046, 5.168, 17.35], [3.338, 1.957, 14.943], [8.268, 4.94, 19.604], [4.838, 3.574, 17.666], [4.929, 10.708, 15.02], [3.978, 8.137, 15.542], [3.111, 4.977, 17.612], [5.024, 9.012, 13.795], [7.183, 6.672, 12.673], [9.517, 1.376, 10.785], [10.084, 1.477, 15.259], [6.678, 1.028, 15.721], [7.644, 0.334, 11.632], [9.299, 8.57, 14.435], [0.39, 10.258, 13.73], [-0.443, 4.966, 17.62], [8.218, 4.633, 13.005], [8.371, 10.258, 15.92], [8.37, 7.434, 16.405]]}, "run_times": ["melt and quench of 2 cells with the learned potential PET-MAD, 64 runs (162 atoms): 1,963 to 6,374 s each on 4 vCPUs (AMD EPYC, Intel Xeon).", "r²SCAN relaxation, 128 runs (162 atoms): 132 to 959 s each on 16 vCPUs (AMD EPYC, Intel Xeon).", "HSE06 single point, 4 runs (162 atoms): 443 to 1,154 s each on 16 vCPUs (AMD EPYC, Intel Xeon)."]}